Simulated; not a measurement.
{"formula": "Ba4PbS5", "space_group": "I4", "property": "refractive index and optical absorption", "method": {"name": "r²SCAN+rVV10 by independent particles, moved to HSE06's gap, without excitons, local fields, phonons or spin–orbit coupling", "program": "dft", "known_error": "In our tests on 54 crystals with direct gaps over 1.2 eV, it missed the refractive index measured below the gap by 3% on average, while Abbe numbers were about a quarter too high, and absorption near the edge was often only half the measured."}, "notes": ["If p, d or f levels of Pb form a band edge, spin–orbit coupling mixes them, which can brighten a weak or forbidden transition, though not one that parity forbids.", "The onsets share the error of HSE06's gap. In our tests on 150 semiconductors to which it gave 1 to 4 eV, HSE06 missed the measured gap by 0.3 eV on average, and was up to about 1 eV too narrow in ionic ones.", "Coordinates of k are in the reciprocal axes of the conventional cell.", "The remaining notes are on the crystal's structure and ground state.", "The gap in r²SCAN+rVV10 is typically 20 to 30% too narrow, by our tests."], "caution": "Some of these results are doubtful; see the notes after them.", "structure": {"cell": {"a": 9.964, "c": 6.353}, "sites": [["Ba", "8c", 0.1004, 0.2985, 0], ["Pb", "2a", 0, 0, 0.4791], ["S", "2a", 0, 0, 0.0476], ["S", "8c", 0.0975, 0.2948, 0.4992]], "relaxed_in": "r²SCAN+rVV10", "starting_structure": "a calculated one from the Alexandria database"}, "values": {"refractive_index_at_long_wavelengths": 2.28, "electronic_permittivity": 5.18, "refractive_index_at_589_nm": 2.41, "refractive_index_at_589_nm_by_polarisation": {"across c": 2.4, "along c": 2.43}, "birefringence_at_long_wavelengths": 0.011, "birefringence_at_589_nm": 0.033, "abbe_number": 12, "onset_of_direct_absorption_at_1_per_μm_eV": 3.47, "onset_above_band_gap_eV": 0.44, "onset_of_direct_absorption_at_10_per_μm_eV": 3.56, "direct_absorption_at_589_nm_per_μm": 0, "efficiency_of_an_ideal_solar_cell_0.5_μm_thick_by_direct_absorption_percent": 1.4}, "ground_state": {"method": "r²SCAN+rVV10", "program": "dft", "energy_above_hull_meV_per_atom": 4, "magnetic_order": "none"}, "notes_on_the_results": {"notes": ["Every transition is moved up by 0.54 eV, which makes the least direct gap 3.31 eV, as in HSE06. The band gap in HSE06 is 3.04 eV, and without phonons nothing is absorbed between the two.", "The transition across r²SCAN+rVV10's least direct gap, at the zone-boundary point k = (0.5, 0.5, 0), is weak: its Kane energy 2|p|²/m is 0.01 eV, as a mean over polarisations (0.02 across c and 0.00 along c). The first transition at that point whose mean Kane energy is 1 eV or more lies 1.31 eV higher.", "The polarisations' onsets lie close together: their spread, from where one reaches 1 per μm to where all do, is 0.04 eV.", "Up to 10 eV, the mean ε₂, smoothed by 0.1 eV, has peaks of 2.9 at 3.7 eV, 12 at 5.0 eV and 5.9 at 7.6 eV.", "Sunlight (AM1.5G) offers 1.7 mA/cm² above the band gap of 3.04 eV, of which a film 500 nm thick on a mirror, with no reflection at its front, absorbs 0.6 by direct transitions. With only the radiative loss of a perfect absorber with that gap, a film's efficiency would be 1.4%.", "Spin–orbit coupling, which is left out, narrows the least direct gap by 0.31 eV, and may move the onsets by as much. A solar cell's efficiency could be far from this one."]}, "run_times": {"this_property": ["HSE06 single point with band energies (10 atoms, 45 k-points, bands at 7 k-points): 24 s on 16 vCPUs (Intel Xeon).", "r²SCAN+rVV10 single point with independent-particle optics (10 atoms, 48 k-points, 12-point k-mesh for the optics, 118 bands, k·p interpolation between the k-points): 68 s on 4 vCPUs (Intel Xeon).", "r²SCAN+rVV10 single point with independent-particle optics (10 atoms, 48 k-points, 1 k-point for the optics, 43 empty bands): 62 s on 4 vCPUs (Intel Xeon).", "Together these used 15 vCPU-minutes."]}}